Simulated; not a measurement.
{"material": "Ni₂In₃ on CdTe(001)", "family": "metallic compounds on III–V and II–VI semiconductors", "design": {"semiconductor": "CdTe", "face": "(001)", "contact": "Ni2In3"}, "name": "Ni₂In₃ on CdTe(001)", "semiconductor": "CdTe", "semiconductor_face": "(001)", "contact": "Ni2In3", "contact_structure": "relaxed from COD 1538148", "contact_space_group": "P-3m1", "spin": "none, so any magnetic order is left out", "terminating_element": null, "segregated_element": null, "method": "Periodic cells of alternating semiconductor and contact, each with two interfaces and its own orientation of the contact, which takes the strain. The learned potential PET-MAD chose each cell's endings and arrangement. Our DFT code then relaxed all but the semiconductor's middle in r²SCAN (PAW, 480 eV). A barrier joins r²SCAN's Fermi level to the bulk's HSE06 band edges through the electrostatic potential in that middle, with spin–orbit coupling in the valence edge. It and the interface energy are means of the cell's two interfaces. The interface energy is against the bulk semiconductor and the strained contact, whose strain energy is the learned potential's, at the chemical potentials given, which are in the middle of any range that is left free, and against the pure element for any added atoms. That with no reservoir has each cell at the potentials that favour it least, of those that the two crystals allow. A relaxation has settled once its forces are under 0.12 eV/Å and the next step promises under 0.03 eV, or once they are under 0.35 eV/Å and two steps have gained under 0.03 eV.", "check_against_measurements": {"summary": "This method failed its comparison with measurements on such contacts. Against 47 published barriers of cleanly laid contacts on III–V crystals, nearly all pure metals and two on an antimony-covered face, it was 0.30 eV off (root mean square), and 0.19 eV too low on average. The difference between two contacts on one crystal was 0.22 eV off, which is worse than the 0.17 eV of predicting none, though the difference between two semiconductors under one metal did beat that. These compounds, the ordered alloys and interface energies are unchecked. So these values are this method's, and aren't known to be a real contact's.", "properties": {}}, "notes": ["with one cell, the barrier is that of the arrangement found, and another search could give a different one", "every interface is clean and at 0 K; the search lets the outer 3 to 4 Å of each crystal mix, which for a reactive metal can take up most or all of the contact, as that may be only 11 Å thick", "the search is short and can miss the lowest arrangement, and the barriers have no image lowering or band bending", "the k-mesh is shifted to leave out the zone's centre, so states at a band's very edge aren't sampled; a negative barrier means that the Fermi level lies in the band, and its size is rough", "VASP supplied the band edges' small steps from the k-mesh to the true extrema, and the spin–orbit shift", "the comparison with measurements above has no II–VI crystal; in a separate one, electron barriers on ZnS, ZnTe and CdTe were nearly 0.4 eV too low"], "caution": "Some of these results are doubtful; see the notes after them.", "electron_barrier_eV": 0.13, "hole_barrier_eV": 1.12, "hse06_band_gap_eV": 1.24, "interface_energy_J_per_m2": 0.71, "interface_energy_with_no_reservoir_J_per_m2": 1.09, "values_are": "means over the cells", "cells_without_a_result": 0, "barrier_standard_error_eV": 0.14, "barrier_standard_error_is": "from the 0.14 eV by which such a contact's cells usually scatter", "chemical_potentials_against_the_elements_eV": {"Cd": -0.57, "Te": -0.57, "Ni": -0.28, "In": -0.19}, "cells": [{"contact_face": "(01-11)", "contact_strains_percent": [0.8, -0.3], "area_angstrom2": 86.1, "formula": "Cd28In41Ni23Te33", "electron_barrier_eV": 0.13, "hole_barrier_eV": 1.12, "interface_energy_J_per_m2": 0.71, "rough_electron_barriers_at_the_semiconductors_upper_and_lower_faces_from_the_field_in_its_middle_eV": [0.21, 0.04], "k_mesh": [4, 4, 1], "largest_force_eV_per_angstrom": 0.05, "relaxation_settled": true, "thickest_mixed_layer_angstrom": 1.0, "contact_atoms": 64, "contact_atoms_over_3.6_angstrom_from_the_semiconductors": 49, "structure_from_the_learned_potential": {"lattice_angstrom": [[9.278, 0.0, 0.0], [0.0, 9.278, 0.0], [-2.049, -4.392, 39.615]], "species": ["In", "In", "In", "Ni", "Ni", "Ni", "In", "In", "In", "Ni", "Ni", "In", "In", "Te", "In", "In", "In", "Te", "Te", "Te", "Te", "Cd", "Cd", "Cd", "Cd", "Te", "Te", "Te", "Te", "Cd", "Cd", "Cd", "Cd", "Te", "Te", "Te", "Te", "Cd", "Cd", "Cd", "Cd", "Te", "Te", "Te", "Te", "Cd", "Cd", "Cd", "Cd", "Te", "Te", "Te", "Te", "Cd", "Cd", "Cd", "Cd", "Te", "Te", "Te", "Te", "Cd", "Cd", "Cd", "Cd", "Te", "Te", "Te", "Te", "Cd", "Cd", "Cd", "Cd", "Te", "Te", "Te", "Te", "In", "In", "In", "In", "In", "In", "Ni", "Ni", "Ni", "In", "In", "In", "Ni", "Ni", "Ni", "In", "In", "In", "In", "In", "In", "Ni", "Ni", "Ni", "In", "In", "In", "Ni", "Ni", "Ni", "In", "In", "In", "In", "In", "In", "Ni", "Ni", "Ni", "In", "In", "In", "Ni", "Ni", "Ni", "In", "In", "In"], "cartesian_positions_angstrom": [[8.241, 2.435, -16.227], [5.157, 5.387, -16.22], [2.134, 8.407, -16.073], [4.751, 8.32, -15.879], [7.792, 5.165, -15.882], [1.727, 2.07, -15.677], [7.222, 7.747, -15.445], [0.952, 4.557, -15.145], [4.3, 1.462, -15.041], [0.264, 7.02, -14.72], [6.811, 0.935, -14.552], [0.082, 0.406, -14.39], [6.443, 3.516, -14.219], [4.61, 6.931, -13.807], [2.266, 2.447, -13.216], [1.903, 6.883, -12.88], [7.949, 6.722, -12.73], [6.958, 0.155, -11.89], [7.034, 4.366, -11.405], [2.29, 0.135, -11.373], [2.371, 4.522, -11.232], [4.809, 0.013, -9.992], [9.088, 0.127, -9.946], [4.784, 4.669, -9.683], [0.014, 4.532, -9.614], [9.247, 7.024, -8.292], [4.659, 7.047, -8.223], [4.683, 2.266, -8.219], [9.27, 2.229, -8.072], [6.924, 2.316, -6.494], [6.987, 6.963, -6.544], [2.391, 2.308, -6.53], [2.283, 6.972, -6.574], [6.959, 4.639, -4.92], [6.959, 9.278, -4.92], [2.32, 4.639, -4.92], [2.32, 9.278, -4.92], [0.0, 0.0, -3.28], [0.0, 4.639, -3.28], [4.639, 0.0, -3.28], [4.639, 4.639, -3.28], [0.0, 2.32, -1.64], [0.0, 6.959, -1.64], [4.639, 2.32, -1.64], [4.639, 6.959, -1.64], [2.32, 6.959, 0.0], [2.32, 2.32, 0.0], [6.959, 6.959, 0.0], [6.959, 2.32, 0.0], [2.32, 9.278, 1.64], [2.32, 4.639, 1.64], [6.959, 9.278, 1.64], [6.959, 4.639, 1.64], [4.639, 4.639, 3.28], [4.639, 0.0, 3.28], [9.278, 4.639, 3.28], [9.278, 0.0, 3.28], [4.639, 6.959, 4.92], [4.639, 2.32, 4.92], [9.278, 6.959, 4.92], [9.278, 2.32, 4.92], [6.96, 2.346, 6.555], [6.97, 6.983, 6.493], [2.318, 2.302, 6.572], [2.314, 6.954, 6.537], [6.868, 9.259, 8.157], [7.086, 4.707, 8.164], [2.229, 9.24, 8.244], [2.348, 4.653, 8.236], [4.775, 4.869, 9.731], [9.135, 9.143, 9.825], [4.58, 9.118, 9.824], [0.064, 4.694, 9.934], [4.929, 2.357, 11.14], [0.07, 2.232, 11.431], [4.321, 6.967, 11.658], [8.768, 6.911, 11.725], [2.68, 3.972, 12.355], [1.599, 8.33, 13.036], [7.033, 1.948, 13.077], [5.985, 7.274, 14.107], [3.166, 1.123, 14.187], [9.213, 4.114, 14.356], [8.808, 6.754, 14.414], [5.719, 0.596, 14.808], [2.54, 3.665, 14.812], [5.042, 3.186, 15.153], [8.188, 9.198, 15.118], [2.063, 6.152, 15.143], [7.513, 2.489, 15.64], [1.371, 8.603, 15.696], [4.479, 5.598, 15.852], [7.122, 5.304, 16.034], [1.031, 2.024, 16.121], [4.111, 8.316, 16.159], [2.961, 4.112, 17.37], [6.113, 1.026, 17.364], [9.178, 7.128, 17.232], [2.602, 6.815, 17.709], [5.737, 3.74, 17.671], [8.779, 0.598, 17.651], [2.02, 0.042, 18.225], [5.122, 6.242, 18.279], [8.248, 3.166, 18.157], [1.434, 2.549, 18.85], [4.528, 8.746, 18.841], [7.644, 5.646, 18.82], [1.055, 5.306, 19.263], [4.148, 2.18, 19.192], [7.302, 8.316, 19.205], [2.986, 7.274, 20.364], [6.135, 4.135, 20.335], [9.214, 1.027, 20.324], [2.644, 0.677, 20.753], [5.776, 6.857, 20.739], [8.844, 3.746, 20.706], [2.064, 3.196, 21.314], [5.218, 0.101, 21.263], [8.269, 6.222, 21.395], [1.49, 5.719, 22.064], [4.565, 2.589, 21.802], [7.729, 8.774, 21.891], [1.097, 8.431, 22.342], [4.191, 5.402, 22.243], [7.327, 2.213, 22.226]]}, "structure_relaxed_in_r2scan": {"lattice_angstrom": [[9.278, 0.0, 0.0], [0.0, 9.278, 0.0], [-2.059, -4.399, 39.651]], "species": ["In", "In", "In", "Ni", "Ni", "Ni", "In", "In", "In", "Ni", "Ni", "In", "In", "Te", "In", "In", "In", "Te", "Te", "Te", "Te", "Cd", "Cd", "Cd", "Cd", "Te", "Te", "Te", "Te", "Cd", "Cd", "Cd", "Cd", "Te", "Te", "Te", "Te", "Cd", "Cd", "Cd", "Cd", "Te", "Te", "Te", "Te", "Cd", "Cd", "Cd", "Cd", "Te", "Te", "Te", "Te", "Cd", "Cd", "Cd", "Cd", "Te", "Te", "Te", "Te", "Cd", "Cd", "Cd", "Cd", "Te", "Te", "Te", "Te", "Cd", "Cd", "Cd", "Cd", "Te", "Te", "Te", "Te", "In", "In", "In", "In", "In", "In", "Ni", "Ni", "Ni", "In", "In", "In", "Ni", "Ni", "Ni", "In", "In", "In", "In", "In", "In", "Ni", "Ni", "Ni", "In", "In", "In", "Ni", "Ni", "Ni", "In", "In", "In", "In", "In", "In", "Ni", "Ni", "Ni", "In", "In", "In", "Ni", "Ni", "Ni", "In", "In", "In"], "cartesian_positions_angstrom": [[8.258, 2.432, -16.244], [5.135, 5.404, -16.216], [2.131, 8.411, -16.086], [4.734, 8.296, -15.892], [7.789, 5.14, -15.939], [1.682, 2.055, -15.709], [7.219, 7.736, -15.489], [0.964, 4.583, -15.178], [4.295, 1.466, -15.071], [0.24, 7.02, -14.717], [6.803, 0.948, -14.589], [0.049, 0.384, -14.453], [6.45, 3.516, -14.266], [4.645, 6.966, -13.773], [2.287, 2.453, -13.255], [1.912, 6.864, -12.924], [7.864, 6.727, -12.779], [6.989, 0.158, -11.831], [7.054, 4.362, -11.389], [2.289, 0.123, -11.359], [2.369, 4.523, -11.202], [4.81, 0.038, -9.999], [9.11, 0.131, -9.939], [4.797, 4.684, -9.708], [0.012, 4.539, -9.617], [9.247, 7.026, -8.267], [4.662, 7.058, -8.219], [4.682, 2.284, -8.203], [9.272, 2.235, -8.054], [6.92, 2.318, -6.51], [6.974, 6.961, -6.565], [2.391, 2.311, -6.544], [2.296, 6.971, -6.598], [6.959, 4.639, -4.92], [6.959, 9.278, -4.92], [2.32, 4.639, -4.92], [2.32, 9.278, -4.92], [0.0, 0.0, -3.28], [0.0, 4.639, -3.28], [4.639, 0.0, -3.28], [4.639, 4.639, -3.28], [0.0, 2.32, -1.64], [0.0, 6.959, -1.64], [4.639, 2.32, -1.64], [4.639, 6.959, -1.64], [2.32, 6.959, 0.0], [2.32, 2.32, 0.0], [6.959, 6.959, 0.0], [6.959, 2.32, 0.0], [2.32, 9.278, 1.64], [2.32, 4.639, 1.64], [6.959, 9.278, 1.64], [6.959, 4.639, 1.64], [4.639, 4.639, 3.28], [4.639, 0.0, 3.28], [9.278, 4.639, 3.28], [9.278, 0.0, 3.28], [4.639, 6.959, 4.92], [4.639, 2.32, 4.92], [9.278, 6.959, 4.92], [9.278, 2.32, 4.92], [6.956, 2.345, 6.579], [6.968, 6.993, 6.506], [2.314, 2.31, 6.598], [2.312, 6.964, 6.564], [6.865, 9.259, 8.152], [7.123, 4.717, 8.133], [2.227, 9.248, 8.238], [2.366, 4.664, 8.219], [4.812, 4.913, 9.71], [9.125, 9.127, 9.837], [4.572, 9.141, 9.86], [0.086, 4.707, 9.944], [4.973, 2.414, 11.084], [0.072, 2.231, 11.404], [4.328, 6.974, 11.655], [8.758, 6.899, 11.696], [2.697, 3.9, 12.355], [1.599, 8.354, 13.042], [7.038, 1.934, 13.083], [5.978, 7.273, 14.145], [3.186, 1.131, 14.196], [9.237, 4.126, 14.398], [8.826, 6.755, 14.406], [5.722, 0.6, 14.81], [2.542, 3.671, 14.825], [5.041, 3.184, 15.18], [8.176, 9.182, 15.129], [2.08, 6.159, 15.135], [7.531, 2.489, 15.666], [1.387, 8.616, 15.719], [4.489, 5.612, 15.863], [7.12, 5.286, 16.019], [1.034, 2.016, 16.113], [4.097, 8.323, 16.173], [2.958, 4.108, 17.366], [6.096, 1.015, 17.356], [9.175, 7.116, 17.225], [2.609, 6.816, 17.726], [5.73, 3.747, 17.686], [8.759, 0.607, 17.637], [2.002, 0.04, 18.225], [5.119, 6.24, 18.28], [8.234, 3.161, 18.161], [1.418, 2.546, 18.857], [4.51, 8.742, 18.866], [7.638, 5.64, 18.833], [1.058, 5.289, 19.267], [4.141, 2.179, 19.199], [7.294, 8.313, 19.211], [2.966, 7.269, 20.384], [6.12, 4.123, 20.347], [9.214, 1.011, 20.342], [2.634, 0.674, 20.748], [5.765, 6.844, 20.745], [8.828, 3.736, 20.696], [2.044, 3.186, 21.331], [5.201, 0.086, 21.276], [8.278, 6.216, 21.405], [1.5, 5.718, 22.09], [4.538, 2.562, 21.805], [7.712, 8.759, 21.906], [1.1, 8.43, 22.401], [4.186, 5.391, 22.276], [7.316, 2.208, 22.243]]}}], "notes_on_the_results": {"notes": ["in cell 1 the two interfaces together are rich in the semiconductor's anions, as the search could choose among a face's endings and add atoms; a real contact with fewer to draw on could have another barrier", "at electron barriers under 0.12 eV the Fermi level is inside r²SCAN's own conduction band, whose electrons may hold the barrier up", "the search could add or remove atoms at the chemical potentials given, as if from a reservoir, and the interface energy includes what that gained; had the two crystals been their only source, with pure elements left over, the same cells would give 1.09 J/m², or less if those elements reacted in turn", "the calculated gap is 0.2 to 0.4 eV narrower than the measured one"]}, "run_times": ["structure search with the learned potential PET-MAD, 2 runs (125 to 129 atoms): 1,474 to 1,492 s each on 16 vCPUs (AMD EPYC).", "r²SCAN relaxation in our DFT code (125 atoms): 256 s on 16 vCPUs (Intel Xeon).", "r²SCAN single point in our DFT code (125 atoms): 905 s on 60 vCPUs (Intel Xeon)."]}